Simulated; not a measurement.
{"material": "TiPt₃ on ZnO(10-10)", "family": "contacts to zinc oxide and gallium oxide", "design": {"semiconductor": "ZnO", "face": "(10-10)", "contact": "TiPt3"}, "name": "TiPt₃ on ZnO(10-10)", "semiconductor": "ZnO", "semiconductor_face": "(10-10)", "contact": "TiPt3", "contact_structure": "relaxed from COD 1539263", "contact_space_group": "Pm-3m", "spin": "none, so any magnetic order is left out", "terminating_element": null, "segregated_element": null, "method": "Periodic cells of alternating semiconductor and contact, each with two interfaces and its own orientation of the contact, which takes the strain. The learned potential PET-MAD chose each cell's endings and arrangement. Our DFT code then relaxed all but the semiconductor's middle in r²SCAN (PAW, 480 eV). A barrier joins r²SCAN's Fermi level to the bulk's HSE06 band edges through the electrostatic potential in that middle, with spin–orbit coupling in the valence edge. It and the interface energy are means of the cell's two interfaces. The interface energy is against the bulk semiconductor and the strained contact, whose strain energy is the learned potential's, at the chemical potentials given, which are in the middle of any range that is left free, and against the pure element for any added atoms. That with no reservoir has each cell at the potentials that favour it least, of those that the two crystals allow. A relaxation has settled once its forces are under 0.12 eV/Å and the next step promises under 0.03 eV, or once they are under 0.35 eV/Å and two steps have gained under 0.03 eV.", "check_against_measurements": {"summary": "This method failed its comparison with measurements on such contacts. Against published electron barriers of 28 contacts on ZnO and β-Ga₂O₃, it was 0.57 eV off (root mean square), and 0.28 eV too low on average. The difference between two contacts was 0.75 eV off, which is worse than the 0.25 eV of predicting none, as it makes barriers vary with the metal far more than measured ones do. Compounds and interface energies are unchecked. That comparison came before the search was made to favour stoichiometric faces, and a rerun of most of its cases was still worse than predicting none. The calculated gaps of ZnO and β-Ga₂O₃ are only 2.50 and 4.19 eV, against a measured 3.35 (as quoted in Allen's thesis, University of Canterbury, 2008) and 4.88 (as quoted by Mock et al., Physical Review B 96, 245205, 2017), so hole barriers are probably too low. So these values are this method's, and aren't known to be a real contact's.", "properties": {}}, "notes": ["with one cell, the barrier is that of the arrangement found, and another search could give a different one", "every interface is clean and at 0 K; the search lets the outer 3 to 4 Å of each crystal mix, which for a reactive metal can take up most or all of the contact, as that may be only 11 Å thick", "the search is short and can miss the lowest arrangement, and the barriers have no image lowering or band bending", "the k-mesh is shifted to leave out the zone's centre, so states at a band's very edge aren't sampled; a negative barrier means that the Fermi level lies in the band, and its size is rough", "VASP supplied the band edges' small steps from the k-mesh to the true extrema, and the spin–orbit shift", "in choosing the cells, any more or less O than a stoichiometric face has was priced at whichever end of the semiconductor's range of chemical potentials favours it least"], "caution": "Some of these results are doubtful; see the notes after them.", "electron_barrier_eV": -0.1, "hole_barrier_eV": 2.6, "hse06_band_gap_eV": 2.5, "interface_energy_J_per_m2": 0.61, "interface_energy_with_no_reservoir_J_per_m2": 1.78, "values_are": "means over the cells", "cells_without_a_result": 0, "barrier_standard_error_eV": 0.27, "barrier_standard_error_is": "from the 0.27 eV by which such a contact's cells usually scatter", "chemical_potentials_against_the_elements_eV": {"Zn": -1.64, "O": -1.64, "Ti": -1.84, "Pt": -0.61}, "cells": [{"contact_face": "(111)", "contact_strains_percent": [1.2, -5.8], "area_angstrom2": 50.8, "formula": "O54Pt30Ti14Zn54", "electron_barrier_eV": -0.1, "hole_barrier_eV": 2.6, "interface_energy_J_per_m2": 0.61, "rough_electron_barriers_at_the_semiconductors_upper_and_lower_faces_from_the_field_in_its_middle_eV": [-0.01, -0.19], "k_mesh": [6, 4, 1], "largest_force_eV_per_angstrom": 0.039, "relaxation_settled": true, "thickest_mixed_layer_angstrom": 0.0, "contact_atoms": 44, "contact_atoms_over_3.6_angstrom_from_the_semiconductors": 27, "structure_from_the_learned_potential": {"lattice_angstrom": [[0.0, 5.226, 0.0], [-9.716, 0.0, 0.0], [2.122, 1.766, 39.243]], "species": ["Ti", "Ti", "Pt", "Pt", "Pt", "Pt", "Pt", "Pt", "Pt", "Pt", "Pt", "Ti", "Ti", "Ti", "Zn", "O", "O", "O", "Zn", "Zn", "O", "Zn", "Zn", "Zn", "O", "O", "O", "O", "Zn", "Zn", "O", "Zn", "O", "O", "Zn", "Zn", "Zn", "O", "O", "O", "O", "Zn", "Zn", "Zn", "Zn", "O", "Zn", "O", "Zn", "O", "Zn", "O", "Zn", "O", "Zn", "O", "Zn", "O", "Zn", "O", "Zn", "O", "Zn", "O", "Zn", "O", "Zn", "O", "Zn", "O", "Zn", "O", "Zn", "O", "Zn", "O", "Zn", "O", "Zn", "O", "Zn", "O", "Zn", "O", "Zn", "O", "Zn", "O", "Zn", "O", "Zn", "O", "Zn", "Zn", "Zn", "O", "O", "O", "O", "O", "Zn", "Zn", "O", "Zn", "Zn", "Zn", "O", "Zn", "O", "O", "Zn", "O", "O", "Zn", "O", "Zn", "Zn", "Zn", "O", "Zn", "O", "O", "Pt", "Ti", "Ti", "Pt", "Ti", "Pt", "Pt", "Pt", "Pt", "Pt", "Pt", "Pt", "Ti", "Ti", "Pt", "Pt", "Pt", "Pt", "Ti", "Ti", "Pt", "Pt", "Pt", "Pt", "Pt", "Pt", "Ti", "Ti", "Pt", "Pt"], "cartesian_positions_angstrom": [[-6.291, 4.479, -16.359], [-1.436, 1.874, -16.122], [-8.638, 3.225, -16.255], [-4.029, 3.304, -16.148], [-6.274, 1.72, -15.982], [-3.821, 0.68, -15.755], [-1.448, 4.549, -15.589], [-8.74, 0.586, -15.522], [-7.045, 3.413, -14.012], [-2.861, 2.69, -13.906], [-0.049, 2.696, -13.896], [-6.525, 0.492, -13.376], [-3.139, 0.219, -13.297], [-9.626, 0.145, -13.158], [-4.968, 2.974, -12.546], [-4.868, 0.318, -12.38], [-1.55, 0.16, -12.149], [-8.031, 0.51, -12.089], [-8.205, 2.674, -11.949], [-1.513, 2.783, -11.912], [-4.878, 3.162, -10.485], [-4.867, 5.132, -10.341], [-8.07, 5.138, -10.131], [-1.619, 5.147, -10.121], [-8.1, 3.174, -10.12], [-1.613, 3.167, -10.079], [-3.29, 0.57, -9.401], [-6.419, 0.574, -9.374], [-3.352, 2.554, -9.372], [-6.386, 2.554, -9.354], [-9.702, 0.561, -9.306], [-9.704, 2.526, -9.182], [-3.27, 3.204, -7.522], [-6.455, 3.206, -7.51], [-3.26, 5.184, -7.468], [-6.457, 5.184, -7.452], [-9.715, 5.184, -7.376], [0.002, 3.216, -7.382], [-1.649, 0.609, -6.558], [-8.07, 0.609, -6.55], [-4.854, 0.61, -6.547], [-1.666, 2.592, -6.522], [-4.858, 2.587, -6.517], [-8.056, 2.59, -6.512], [-4.858, 0.002, -4.647], [-4.858, 3.248, -4.686], [-1.623, 0.002, -4.649], [-1.625, 3.248, -4.684], [-8.094, 0.001, -4.644], [-8.092, 3.249, -4.677], [-6.478, 2.62, -3.74], [-6.478, 0.64, -3.74], [-3.239, 2.62, -3.74], [-3.239, 0.64, -3.74], [0.0, 2.62, -3.74], [0.0, 0.64, -3.74], [-3.239, 0.008, -1.87], [-3.239, 3.253, -1.87], [0.0, 0.008, -1.87], [0.0, 3.253, -1.87], [-6.478, 0.008, -1.87], [-6.478, 3.253, -1.87], [-4.858, 2.62, -0.935], [-4.858, 0.64, -0.935], [-1.619, 2.62, -0.935], [-1.619, 0.64, -0.935], [-8.097, 2.62, -0.935], [-8.097, 0.64, -0.935], [-1.619, 0.008, 0.935], [-1.619, 3.253, 0.935], [-8.097, 0.008, 0.935], [-8.097, 3.253, 0.935], [-4.858, 0.008, 0.935], [-4.858, 3.253, 0.935], [-3.239, 2.62, 1.87], [-3.239, 0.64, 1.87], [0.0, 2.62, 1.87], [0.0, 0.64, 1.87], [-6.478, 2.62, 1.87], [-6.478, 0.64, 1.87], [0.0, 0.008, 3.74], [0.0, 3.253, 3.74], [-6.478, 0.008, 3.74], [-6.478, 3.253, 3.74], [-3.239, 0.008, 3.74], [-3.239, 3.253, 3.74], [-1.618, 2.618, 4.652], [-1.623, 0.641, 4.66], [-8.093, 2.623, 4.663], [-8.092, 0.642, 4.675], [-4.863, 2.621, 4.661], [-4.859, 0.639, 4.679], [-1.643, 5.205, 6.494], [-8.052, 5.225, 6.521], [-4.878, 5.218, 6.522], [-8.07, 3.243, 6.557], [-4.887, 3.237, 6.554], [-1.62, 3.226, 6.548], [-9.721, 0.617, 7.38], [-3.248, 0.612, 7.46], [-3.257, 2.591, 7.422], [-9.695, 2.588, 7.432], [-6.458, 0.626, 7.522], [-6.484, 2.61, 7.524], [-9.72, 5.138, 9.17], [-3.274, 5.181, 9.29], [-3.278, 3.206, 9.324], [-6.44, 5.227, 9.386], [-9.685, 3.182, 9.34], [-6.483, 3.245, 9.442], [-1.616, 2.502, 10.121], [-1.598, 0.53, 10.167], [-8.139, 0.637, 10.093], [-4.857, 2.63, 10.287], [-4.816, 0.64, 10.34], [-8.098, 2.651, 10.441], [-8.667, 5.575, 11.866], [-1.616, 5.096, 11.974], [-1.926, 3.069, 11.961], [-4.477, 0.556, 12.244], [-4.775, 2.858, 12.464], [-6.324, 0.111, 12.963], [-8.361, 2.987, 12.999], [-3.004, 2.854, 13.361], [-6.044, 3.624, 13.63], [-0.083, 5.02, 14.014], [-7.558, 0.958, 14.148], [-2.872, 0.392, 14.072], [-4.158, 3.704, 15.764], [-1.744, 2.358, 15.778], [-6.498, 2.377, 15.998], [-6.564, 4.958, 16.228], [-9.002, 1.144, 16.308], [-1.602, 4.96, 16.3], [-8.973, 3.695, 16.285], [-4.095, 1.102, 16.324], [-4.94, 2.339, 18.456], [-0.058, 4.963, 18.594], [-2.491, 1.048, 18.519], [-7.338, 3.621, 18.607], [-2.507, 3.583, 18.193], [-7.402, 1.038, 18.416], [-4.882, 4.933, 18.474], [-0.083, 2.361, 18.626], [-3.355, 4.924, 20.771], [-8.145, 2.37, 20.997], [-0.908, 3.638, 20.877], [-5.784, 1.062, 20.722], [-0.867, 1.078, 21.174], [-5.716, 3.617, 21.029], [-3.298, 2.33, 20.779], [-8.234, 4.996, 20.885]]}, "structure_relaxed_in_r2scan": {"lattice_angstrom": [[0.0, 5.226, 0.0], [-9.716, 0.0, 0.0], [2.125, 1.795, 39.159]], "species": ["Ti", "Ti", "Pt", "Pt", "Pt", "Pt", "Pt", "Pt", "Pt", "Pt", "Pt", "Ti", "Ti", "Ti", "Zn", "O", "O", "O", "Zn", "Zn", "O", "Zn", "Zn", "Zn", "O", "O", "O", "O", "Zn", "Zn", "O", "Zn", "O", "O", "Zn", "Zn", "Zn", "O", "O", "O", "O", "Zn", "Zn", "Zn", "Zn", "O", "Zn", "O", "Zn", "O", "Zn", "O", "Zn", "O", "Zn", "O", "Zn", "O", "Zn", "O", "Zn", "O", "Zn", "O", "Zn", "O", "Zn", "O", "Zn", "O", "Zn", "O", "Zn", "O", "Zn", "O", "Zn", "O", "Zn", "O", "Zn", "O", "Zn", "O", "Zn", "O", "Zn", "O", "Zn", "O", "Zn", "O", "Zn", "Zn", "Zn", "O", "O", "O", "O", "O", "Zn", "Zn", "O", "Zn", "Zn", "Zn", "O", "Zn", "O", "O", "Zn", "O", "O", "Zn", "O", "Zn", "Zn", "Zn", "O", "Zn", "O", "O", "Pt", "Ti", "Ti", "Pt", "Ti", "Pt", "Pt", "Pt", "Pt", "Pt", "Pt", "Pt", "Ti", "Ti", "Pt", "Pt", "Pt", "Pt", "Ti", "Ti", "Pt", "Pt", "Pt", "Pt", "Pt", "Pt", "Ti", "Ti", "Pt", "Pt"], "cartesian_positions_angstrom": [[-6.288, 4.456, -16.272], [-1.452, 1.815, -16.111], [-8.651, 3.188, -16.227], [-4.036, 3.24, -16.138], [-6.304, 1.713, -15.889], [-3.86, 0.609, -15.734], [-1.497, 4.463, -15.677], [-8.809, 0.534, -15.571], [-7.132, 3.486, -13.981], [-2.886, 2.641, -13.887], [-0.064, 2.573, -13.931], [-6.473, 0.567, -13.404], [-3.104, 0.269, -13.295], [-9.532, 0.088, -13.17], [-4.997, 3.098, -12.577], [-4.845, 0.27, -12.397], [-1.492, 0.057, -12.183], [-8.002, 0.555, -12.071], [-8.276, 2.651, -11.943], [-1.486, 2.921, -11.948], [-4.887, 3.197, -10.462], [-4.856, 5.163, -10.362], [-8.052, 5.153, -10.158], [-1.602, 5.199, -10.16], [-8.102, 3.192, -10.116], [-1.604, 3.212, -10.072], [-3.274, 0.599, -9.411], [-6.409, 0.593, -9.369], [-3.341, 2.587, -9.404], [-6.389, 2.575, -9.361], [-9.686, 0.585, -9.308], [-9.708, 2.553, -9.182], [-3.269, 3.218, -7.523], [-6.456, 3.218, -7.497], [-3.255, 5.198, -7.499], [-6.451, 5.195, -7.469], [-9.711, 5.196, -7.4], [0.003, 3.228, -7.368], [-1.645, 0.618, -6.561], [-8.067, 0.616, -6.548], [-4.846, 0.617, -6.547], [-1.67, 2.602, -6.531], [-4.853, 2.596, -6.527], [-8.055, 2.597, -6.514], [-4.857, 0.002, -4.662], [-4.858, 3.248, -4.678], [-1.624, 0.004, -4.666], [-1.626, 3.25, -4.676], [-8.094, 0.002, -4.658], [-8.092, 3.251, -4.666], [-6.478, 2.62, -3.74], [-6.478, 0.64, -3.74], [-3.239, 2.62, -3.74], [-3.239, 0.64, -3.74], [0.0, 2.62, -3.74], [0.0, 0.64, -3.74], [-3.239, 0.008, -1.87], [-3.239, 3.253, -1.87], [0.0, 0.008, -1.87], [0.0, 3.253, -1.87], [-6.478, 0.008, -1.87], [-6.478, 3.253, -1.87], [-4.858, 2.62, -0.935], [-4.858, 0.64, -0.935], [-1.619, 2.62, -0.935], [-1.619, 0.64, -0.935], [-8.097, 2.62, -0.935], [-8.097, 0.64, -0.935], [-1.619, 0.008, 0.935], [-1.619, 3.253, 0.935], [-8.097, 0.008, 0.935], [-8.097, 3.253, 0.935], [-4.858, 0.008, 0.935], [-4.858, 3.253, 0.935], [-3.239, 2.62, 1.87], [-3.239, 0.64, 1.87], [0.0, 2.62, 1.87], [0.0, 0.64, 1.87], [-6.478, 2.62, 1.87], [-6.478, 0.64, 1.87], [0.0, 0.008, 3.74], [0.0, 3.253, 3.74], [-6.478, 0.008, 3.74], [-6.478, 3.253, 3.74], [-3.239, 0.008, 3.74], [-3.239, 3.253, 3.74], [-1.619, 2.616, 4.664], [-1.623, 0.639, 4.657], [-8.092, 2.62, 4.676], [-8.091, 0.638, 4.675], [-4.863, 2.618, 4.671], [-4.859, 0.637, 4.676], [-1.64, 5.202, 6.501], [-8.047, 5.219, 6.534], [-4.875, 5.213, 6.529], [-8.064, 3.236, 6.56], [-4.886, 3.234, 6.553], [-1.62, 3.223, 6.551], [-9.718, 0.611, 7.376], [-3.247, 0.61, 7.457], [-3.26, 2.587, 7.441], [-9.691, 2.58, 7.448], [-6.452, 0.62, 7.524], [-6.477, 2.602, 7.548], [-9.714, 5.134, 9.183], [-3.268, 5.18, 9.302], [-3.28, 3.206, 9.323], [-6.425, 5.218, 9.408], [-9.675, 3.175, 9.341], [-6.461, 3.233, 9.451], [-1.608, 2.505, 10.139], [-1.596, 0.536, 10.166], [-8.129, 0.626, 10.086], [-4.84, 2.636, 10.349], [-4.805, 0.639, 10.352], [-8.074, 2.643, 10.451], [-8.673, 5.641, 11.885], [-1.585, 5.104, 11.994], [-1.984, 3.094, 11.941], [-4.443, 0.546, 12.268], [-4.774, 2.89, 12.452], [-6.283, 0.113, 12.967], [-8.384, 2.987, 12.958], [-3.008, 2.862, 13.379], [-6.088, 3.612, 13.612], [-0.048, 5.007, 14.02], [-7.515, 0.964, 14.16], [-2.826, 0.448, 14.083], [-4.164, 3.712, 15.772], [-1.778, 2.359, 15.82], [-6.502, 2.383, 16.003], [-6.564, 4.962, 16.209], [-9.012, 1.142, 16.266], [-1.606, 4.958, 16.286], [-8.987, 3.677, 16.264], [-4.122, 1.096, 16.29], [-4.953, 2.365, 18.416], [-0.083, 4.992, 18.58], [-2.504, 1.072, 18.492], [-7.351, 3.66, 18.58], [-2.506, 3.622, 18.266], [-7.4, 1.062, 18.417], [-4.907, 4.961, 18.438], [-0.085, 2.383, 18.558], [-3.378, 4.943, 20.731], [-8.176, 2.379, 20.922], [-0.951, 3.622, 20.809], [-5.8, 1.084, 20.711], [-0.903, 1.074, 21.05], [-5.743, 3.648, 20.906], [-3.343, 2.352, 20.77], [-8.274, 5.004, 20.856]]}}], "notes_on_the_results": {"notes": ["at electron barriers under 0.37 eV the Fermi level is inside r²SCAN's own conduction band, whose electrons may hold the barrier up", "the search could add or remove atoms at the chemical potentials given, as if from a reservoir, and the interface energy includes what that gained; had the two crystals been their only source, with pure elements left over, the same cells would give 1.78 J/m², or less if those elements reacted in turn"]}, "run_times": ["structure search with the learned potential PET-MAD (152 atoms): 783 s on 16 vCPUs (AMD EPYC).", "r²SCAN relaxation in our DFT code (152 atoms): 269 s on 16 vCPUs (AMD EPYC).", "r²SCAN single point in our DFT code (152 atoms): 957 s on 16 vCPUs (AMD EPYC)."]}